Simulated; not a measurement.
{"formula": "AuP", "space_group": "Imma", "property": "electric field gradients and quadrupole couplings", "method": {"name": "r²SCAN", "program": "dft", "known_error": "These runs use's own PAW data, which differ from the ground state's."}, "notes": ["The gradients are for atoms at rest. Vzz is the tensor's principal value of largest size. A coupling is the size of eQVzz/h, for the isotope's tabulated quadrupole moment Q (Stone, IAEA, INDC(NDS)-0833, 2021).", "Spin–orbit coupling is left out, which can move the gradients at and beside Au. In our tests it moved some heavy elements' by next to nothing, and Bi's in Bi₂Se₃ by over half."], "values": {"sites": {"Au": {"Vzz_1e21_V_per_m2": -59.6, "asymmetry": 0.09, "Vzz_axis": "towards a neighbouring P", "isotope": "197Au", "quadrupole_coupling_size_MHz": 788, "highest_NQR_line_MHz": 395}, "P": {"Vzz_1e21_V_per_m2": -7.48, "asymmetry": 0.5}}}, "structure": {"cell": {"a": 3.28, "b": 8.631, "c": 6.446}, "sites": [["Au", "4a", 0, 0, 0], ["P", "4e", 0, 0.25, 0.136]], "relaxed_in": "r²SCAN", "starting_structure": "a calculated one from the Alexandria database"}, "ground_state": {"method": "r²SCAN", "program": "dft", "energy_above_hull_meV_per_atom": 0, "magnetic_order": "none"}, "notes_on_the_results": {"notes": ["Among the atoms of Au, Vzz lies along 2 different directions.", "By Löwdin's projections in the DFT code, Au's d orbitals hold 9.68 electrons, and dxy + dx²−y² − (dxz + dyz)/2 − dz² is +0.23, with z along the axis of Vzz. These counts move charge from anions to cations, so they compare only between sites with like neighbours, and to about 0.03 electron. A positive imbalance makes Vzz more positive, but uneven p orbitals, which aren't counted, often outweigh it.", "The gradient at Au is less sure than the known error says. Those of linear gold(I) were 11 to 38% too small, and those of square-planar gold(III) up to 1.9 mm/s off, most of all where the measured one is near zero.", "The remaining notes are on the crystal's structure and ground state.", "At its size, the gap in r²SCAN is typically 20 to 40% too narrow, by our tests, and can be under half the real one."]}, "run_times": {"this_property": ["r²SCAN single point with electric field gradients (4 atoms, 432 k-points): 8 s on 4 vCPUs (Intel Xeon).", "r²SCAN single point (4 atoms, 432 k-points): 7 s on 4 vCPUs (AMD EPYC).", "Together these used 60 vCPU-seconds."]}}